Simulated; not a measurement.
{"property": "hyperfine couplings of a paramagnetic defect, as ESR and ENDOR would see them", "host": "monoclinic HfO₂", "formula": "HfO2", "defect": "an interstitial Fe", "symbol": "Fe_i", "charge": -1, "spin_S": "1/2", "method": "Every coupling is calculated by DFT, and not measured, in the plane-wave PAW program VASP 6.6.1 (a patched build), with the tensors as in Szász, Hornos, Marsman and Gali (Phys. Rev. B 88, 075202). Each is under its method's name: the screened hybrid HSE06; DD-PBE0, an unscreened hybrid with a share of 1/ε∞ = 0.22 of exact exchange (with ε∞ from r²SCAN in our DFT code); the meta-GGA r²SCAN; or the GGA PBEsol. With less exact exchange a trapped carrier tends to spread further. The cell has 144 sites, on r²SCAN's lattice from our DFT code, with the Γ point alone, a cutoff of 400 eV and the PAW files Fe_pv, Hf_sv and O. The starting structure and the spin came from an earlier search over sites, shapes and spins, in r²SCAN and HSE06 in our DFT code. HSE06 relaxed it at that spin, aiming at forces under 0.05 eV/Å. Each method was then made self-consistent at that one structure and spin, from HSE06's orbitals. The contact term includes VASP's perturbative term for the core's polarisation at Fe and O, which VASP finds with a GGA's potential in every method. It leaves out the frozen core's polarisation at Hf. No quadrupole coupling is given for Hf, as the field gradient there depends too much on the PAW file or on spin–orbit coupling. The calculation is scalar-relativistic, with no spin–orbit coupling, and so has no g shift and no orbital term. It has no vibrations either. Nuclear spins, moments and abundances are from EasySpin's table, after Stone (IAEA INDC(NDS)-0658 and 0650).", "lab_check": "For transition-metal guests' own nuclei, the method missed its check against 28 measured couplings: HSE06's median error in a coupling's size was 39%, with 8 within 30%. DD-PBE0's was 39%, r²SCAN's 51% and PBEsol's 48%. Even the 16 d³ and d⁵ ions of V to Fe, which have little orbital moment, were all too small in size in HSE06, by 30 to 57%. The 5 d⁷ and d⁸ ions of Co, Ni and Cu, whose orbital term is left out, were all too large, by 15 to 216%. For nuclei other than transition-metal guests' own, the method passed its check against 73 measured couplings of 45 centres: HSE06's median error in a coupling's size was 7%, with 65 within 30%. DD-PBE0's was 7%, r²SCAN's 10% and PBEsol's 19%. HSE06's median error in 16 measured quadrupole couplings' sizes was 8%, and 58 of 71 centres had the point group of their source's model. Signs weren't checked, and many of the measured values were read from abstracts or from others' tables. Another 8 measured centres have no finished calculation.", "known_error": "In tests in HSE06 on a few centres, the largest coupling of the atom with the most spin changed by up to 7% in a cell twice as large (5 centres, in SiC, AlN, Si₃N₄ and HfO₂), by up to 3% with a higher cutoff and finer grids (9 centres), and by under 1% when relaxed further (10). In the first two of those tests, weaker couplings changed by up to 11% and 6%. All of those were at the Γ point. For five more centres in smaller cells of InGaZnO₄, In₂O₃ and ZnO, three of them at a mean-value point, the higher cutoff and finer grids changed none by over 4%. In narrower gaps the spin reaches further, and the errors are larger: for Se⁺ in Si, in PBEsol, 512 sites on a mesh changed the nearest Si's coupling by about 20%, and a weaker one by over a factor of two. Each PAW file was tested on a few small radicals or free ions, against all-electron X2C in PySCF in the same functional, with the coupling's operator by our own code. Each isotope below has VASP's error in a for the worst test with s-like spin, and for the worst with pure p or d spin, whose a comes from polarisation alone, where there was such a test. Those errors are percentages of the all-electron HSE06 value, and a positive one lies on the side away from zero. With p or d spin, much of r²SCAN's and PBEsol's difference from HSE06 in a is this error in the core's treatment, so b and the atoms' spins compare the functionals more fairly. The field gradients weren't tested in that way. Quadrupole couplings of B, Zn, Ga, Ge and In may be somewhat off. Searching 47 defects again, with three times the random moves, found a state that was over 0.1 eV lower at 5 of their 154 stable charges (3%), all in oxides.", "definitions": "Couplings are for H = S·A·I, with the state's whole spin S, and include the sign of the isotope's magnetic moment. The isotropic part a is the contact term. The axial part b is half of the dipolar principal value of largest size, so an axial tensor has a + 2b along its axis and a − b across it. At g = 2, 28.0 MHz splits a line by 1 mT. Vzz is the electric field gradient's principal value of largest size, and η is |Vxx − Vyy|/|Vzz|. In the methods other than HSE06, b and Vzz are from the principal values whose axes lie nearest to HSE06's. An atom's spin is the net spin, in electrons, of all the space that is nearer to it than to any other atom, so a vacancy's is shared among its neighbours. The parts by angular momentum are those within its PAW sphere, which misses much of a diffuse orbital and can take in some of a neighbour's. Places are in Å from the defect's middle. They and the axes are in the Cartesian frame of the primitive cell below. A small v is a vacancy.", "notes": ["Spin lies in the d shell of Fe and Hf. Except in high-spin d⁵ and octahedral d³, the missing orbital term can change its couplings by up to a factor of three, or even their sign."], "structure_in_HSE06": {"in_words": "One Fe lies between the sites, with 4 O at 1.95 to 2.20 Å and 5 Hf at 2.55 to 2.74 Å.", "atoms_as_element_x_y_z_spin": ["Fe 0.00 0.00 0.00 1.60", "O 0.87 -1.40 -1.03 -0.03", "O -1.50 0.88 0.96 -0.02", "O 1.39 1.46 -0.05 0.01", "O -1.07 0.96 -1.67 0.02", "Hf -0.45 2.49 -0.25 -0.05", "Hf -0.90 -0.67 2.36 -0.09", "Hf 2.52 -0.20 -0.71 -0.07", "Hf -2.60 -0.25 -0.66 -0.09", "Hf -0.50 -2.69 -0.14 -0.11", "O 0.85 0.43 2.60 0.02", "Hf 0.00 -0.64 -2.86 -0.01", "O 0.21 -2.31 1.80 -0.01", "O -2.23 -1.75 0.83 -0.04"]}, "spin_on_all_atoms_by_element": {"HSE06": {"Fe": 1.59, "Hf": -0.46, "O": -0.14}, "DD-PBE0": {"Fe": 1.53, "Hf": -0.41, "O": -0.12}, "r²SCAN": {"Fe": 1.42, "Hf": -0.34, "O": -0.08}, "PBEsol": {"Fe": 1.18, "Hf": -0.19, "O": 0.01}}, "isotopes": {"⁵⁷Fe": {"I": "1/2", "γ/2π_MHz/T": 1.379, "natural_abundance_percent": 2.119, "tests_on_radicals": {"with pure d spin": {"all_electron_a_in_HSE06_MHz": -40.0, "VASP's_error_percent": {"HSE06": -3, "r²SCAN": 23, "PBEsol": 2}}}}, "¹⁷O": {"I": "5/2", "γ/2π_MHz/T": -5.774, "Q_barn": -0.0256, "natural_abundance_percent": 0.038, "tests_on_radicals": {"with s-like spin": {"all_electron_a_in_HSE06_MHz": -275, "VASP's_error_percent": {"HSE06": 3, "r²SCAN": 15, "PBEsol": 6}}, "with pure p spin": {"all_electron_a_in_HSE06_MHz": -58.8, "VASP's_error_percent": {"HSE06": 5, "r²SCAN": 69, "PBEsol": 19}}, "VASP's_error_in_b_in_HSE06_percent": 2}}, "¹⁷⁷Hf": {"I": "7/2", "γ/2π_MHz/T": 1.728, "Q_barn": 3.37, "natural_abundance_percent": 18.6, "tests_on_radicals": {"with pure d spin": "none", "with s-like spin": {"all_electron_a_in_HSE06_MHz": 511, "VASP's_error_percent": {"HSE06": 10, "r²SCAN": 10, "PBEsol": 12}}, "VASP's_error_in_b_in_HSE06_percent": -7}}}, "about_the_shells": "No symmetry was imposed on the runs. The approximate point group has those of the crystal's operations that keep the nearby atoms within 0.07 Å (0.2 Å in a flexible network, if its bonds match), and the main spins and their couplings within 15%, in HSE06 or on a mesh if one was run. Spins and tensors are averaged over it, since the supercell and its k-point often have less symmetry than the defect. Where they split like nuclei by more than that, the group found is too low. A shell is the nuclei of one element that lie about as far from the defect's middle and whose principal values match within about 5% of the largest, by symmetry or by chance. Its values are their mean, and its place, neighbours and axis are those of one of them. Only the defect's own atoms, those with the most spin and the most strongly coupled are given, and none that lies nearly as close to the defect's image in the next cell. The values are for one frozen structure, whose spin can be gathered on fewer atoms than ESR finds. A real centre that hops or tunnels between like distortions shows their average, and one on another of the host's sites may differ.", "approximate_point_group": "C1", "shells": [{"nucleus": "⁵⁷Fe", "count": 1, "role": "the defect's own and the one with the most spin in HSE06", "place_Å": "0.00 0.00 0.00", "neighbours": "4 O at 1.95 to 2.20 Å and 5 Hf at 2.55 to 2.74 Å", "spin_on_each_atom": {"HSE06": 1.595, "DD-PBE0": 1.535, "r²SCAN": 1.419, "PBEsol": 1.177}, "spin_in_its_sphere_in_HSE06": {"s": 0.004, "p": -0.008, "d": 1.613}, "isotropic_a_MHz": {"HSE06": -34.4, "DD-PBE0": -30.0, "r²SCAN": -16.1, "PBEsol": 1.03}, "core's_part_of_a_in_HSE06_MHz": -53.0, "axial_b_MHz": {"HSE06": -9.5, "DD-PBE0": -10.1, "r²SCAN": -10.4, "PBEsol": -13.5}, "principal_values_in_HSE06_MHz": [-53.3, -28.1, -21.6], "axis_of_b_in_HSE06": "-0.22 0.90 0.38"}, {"nucleus": "¹⁷O", "count": 1, "place_Å": "-1.07 0.96 -1.67", "from_the_nearest_atom_with_the_most_spin_Å": 2.2, "neighbours": "4 Hf at 2.18 to 2.26 Å and 1 Fe at 2.20 Å", "spin_on_each_atom": {"HSE06": 0.024, "DD-PBE0": 0.025, "r²SCAN": 0.03, "PBEsol": 0.039}, "spin_in_its_sphere_in_HSE06": {"s": 0.004, "p": 0.024}, "isotropic_a_MHz": {"HSE06": -40.1, "DD-PBE0": -40.0, "r²SCAN": -41.3, "PBEsol": -41.2}, "core's_part_of_a_in_HSE06_MHz": 3.65, "axial_b_MHz": {"HSE06": -5.75, "DD-PBE0": -5.79, "r²SCAN": -6.15, "PBEsol": -6.89}, "principal_values_in_HSE06_MHz": [-51.6, -34.9, -33.9], "axis_of_b_in_HSE06": "0.48 -0.47 0.74", "quadrupole_coupling_eQVzz/h_MHz": {"HSE06": -1.12, "DD-PBE0": -1.14, "r²SCAN": -1.18, "PBEsol": -1.44}, "η_in_HSE06": 0.59}, {"nucleus": "¹⁷⁷Hf", "count": 1, "place_Å": "-0.90 -0.67 2.36", "from_the_nearest_atom_with_the_most_spin_Å": 2.62, "neighbours": "7 O at 2.05 to 2.30 Å and 1 Fe at 2.62 Å", "spin_on_each_atom": {"HSE06": -0.087, "DD-PBE0": -0.077, "r²SCAN": -0.058, "PBEsol": -0.026}, "spin_in_its_sphere_in_HSE06": {"s": -0.001, "p": -0.002, "d": -0.077}, "isotropic_a_MHz": {"HSE06": -22.6, "DD-PBE0": -19.9, "r²SCAN": -14.6, "PBEsol": -5.15}, "axial_b_MHz": {"HSE06": -3.32, "DD-PBE0": -2.99, "r²SCAN": -1.99, "PBEsol": -0.82}, "principal_values_in_HSE06_MHz": [-29.2, -20.5, -17.9], "axis_of_b_in_HSE06": "-0.48 -0.01 0.88"}, {"nucleus": "¹⁷O", "count": 1, "place_Å": "0.85 0.43 2.60", "from_the_nearest_atom_with_the_most_spin_Å": 2.77, "neighbours": "3 Hf at 2.05 to 2.15 Å", "spin_on_each_atom": {"HSE06": 0.019, "DD-PBE0": 0.021, "r²SCAN": 0.024, "PBEsol": 0.03}, "spin_in_its_sphere_in_HSE06": {"s": 0.002, "p": 0.014}, "isotropic_a_MHz": {"HSE06": -15.4, "DD-PBE0": -15.7, "r²SCAN": -18.7, "PBEsol": -17.8}, "core's_part_of_a_in_HSE06_MHz": 2.15, "axial_b_MHz": {"HSE06": -3.41, "DD-PBE0": -3.48, "r²SCAN": -3.8, "PBEsol": -4.01}, "principal_values_in_HSE06_MHz": [-22.3, -12.2, -11.9], "axis_of_b_in_HSE06": "0.08 0.27 0.96", "quadrupole_coupling_eQVzz/h_MHz": {"HSE06": 1.08, "DD-PBE0": 1.05, "r²SCAN": 0.93, "PBEsol": 0.91}, "η_in_HSE06": 0.29}, {"nucleus": "¹⁷O", "count": 1, "place_Å": "1.39 1.46 -0.05", "from_the_nearest_atom_with_the_most_spin_Å": 2.02, "neighbours": "1 Fe at 2.02 Å and 3 Hf at 2.11 to 2.15 Å", "spin_on_each_atom": {"HSE06": 0.007, "DD-PBE0": 0.008, "r²SCAN": 0.01, "PBEsol": 0.01}, "spin_in_its_sphere_in_HSE06": {"s": 0.002, "p": 0.013}, "isotropic_a_MHz": {"HSE06": -14.7, "DD-PBE0": -13.6, "r²SCAN": -12.0, "PBEsol": -6.41}, "core's_part_of_a_in_HSE06_MHz": 2.24, "axial_b_MHz": {"HSE06": -2.32, "DD-PBE0": -2.28, "r²SCAN": -2.42, "PBEsol": -2.21}, "principal_values_in_HSE06_MHz": [-19.3, -13.9, -10.8], "axis_of_b_in_HSE06": "0.75 0.59 0.29", "quadrupole_coupling_eQVzz/h_MHz": {"HSE06": -1.57, "DD-PBE0": -1.61, "r²SCAN": -1.63, "PBEsol": -1.8}, "η_in_HSE06": 0.61}, {"nucleus": "¹⁷⁷Hf", "count": 1, "place_Å": "-0.50 -2.69 -0.14", "from_the_nearest_atom_with_the_most_spin_Å": 2.74, "neighbours": "7 O at 2.08 to 2.28 Å and 1 Fe at 2.74 Å", "spin_on_each_atom": {"HSE06": -0.114, "DD-PBE0": -0.104, "r²SCAN": -0.085, "PBEsol": -0.043}, "spin_in_its_sphere_in_HSE06": {"s": -0.001, "p": -0.002, "d": -0.099}, "isotropic_a_MHz": {"HSE06": -10.7, "DD-PBE0": -10.6, "r²SCAN": -8.67, "PBEsol": -5.1}, "axial_b_MHz": {"HSE06": -3.31, "DD-PBE0": -3.14, "r²SCAN": -2.39, "PBEsol": -1.32}, "principal_values_in_HSE06_MHz": [-17.3, -8.92, -5.9], "axis_of_b_in_HSE06": "-0.07 0.98 0.16"}, {"nucleus": "¹⁷⁷Hf", "count": 1, "place_Å": "-2.60 -0.25 -0.66", "from_the_nearest_atom_with_the_most_spin_Å": 2.7, "neighbours": "7 O at 2.10 to 2.26 Å and 1 Fe at 2.70 Å", "spin_on_each_atom": {"HSE06": -0.091, "DD-PBE0": -0.083, "r²SCAN": -0.066, "PBEsol": -0.037}, "spin_in_its_sphere_in_HSE06": {"s": -0.001, "p": -0.002, "d": -0.08}, "isotropic_a_MHz": {"HSE06": -5.49, "DD-PBE0": -5.47, "r²SCAN": -4.35, "PBEsol": -3.96}, "axial_b_MHz": {"HSE06": -3.85, "DD-PBE0": -3.62, "r²SCAN": -2.7, "PBEsol": -1.68}, "principal_values_in_HSE06_MHz": [-13.2, -1.89, -1.4], "axis_of_b_in_HSE06": "0.97 -0.20 0.11"}, {"nucleus": "¹⁷⁷Hf", "count": 1, "place_Å": "-2.24 1.96 -3.29", "from_the_nearest_atom_with_the_most_spin_Å": 4.43, "neighbours": "7 O at 2.04 to 2.25 Å", "spin_on_each_atom": {"HSE06": 0.005, "DD-PBE0": 0.005, "r²SCAN": 0.006, "PBEsol": 0.008}, "spin_in_its_sphere_in_HSE06": {"d": 0.004}, "isotropic_a_MHz": {"HSE06": 10.5, "DD-PBE0": 10.7, "r²SCAN": 11.3, "PBEsol": 14.1}, "axial_b_MHz": {"HSE06": 0.84, "DD-PBE0": 0.87, "r²SCAN": 0.87, "PBEsol": 1.17}, "principal_values_in_HSE06_MHz": [12.2, 9.73, 9.51], "axis_of_b_in_HSE06": "0.60 -0.40 0.69"}], "agreement_between_methods": {"about": "Each is against HSE06. The overlap is 1 − Σ|s − s′|/Σ(|s| + |s′|) over all atoms, and is 1 where their spins are the same. The counts and the mean are over the shells above that have a principal value of 5 MHz or more in HSE06, and the mean is of the changes' sizes, in the principal value whose axis lies nearest to that of HSE06's largest. DD-PBE0 has nearly HSE06's share of exact exchange in this host, so their agreement is little test.", "DD-PBE0": {"overlap_of_the_atoms'_spins": 0.97, "shells_with_the_same_sign_of_a": "8 of 8", "same_strongest_shell": false, "mean_change_in_the_largest_principal_value_percent": 4}, "r²SCAN": {"overlap_of_the_atoms'_spins": 0.92, "shells_with_the_same_sign_of_a": "8 of 8", "same_strongest_shell": false, "mean_change_in_the_largest_principal_value_percent": 20}, "PBEsol": {"overlap_of_the_atoms'_spins": 0.78, "shells_with_the_same_sign_of_a": "7 of 8", "same_strongest_shell": false, "mean_change_in_the_largest_principal_value_percent": 41}}, "host_crystal": {"space_group": "P2_1/c", "primitive_cell_Å": ["5.1136 0.0000 -0.0068", "0.0000 5.1816 0.0000", "-0.8647 0.0000 5.2237"], "supercell_matrix": [[-1, 2, -1], [1, 2, 1], [2, -1, -1]], "nearest_image_Å": 12.4}, "run_times": ["a rough start in PBEsol or PBEsol+U, an HSE06 relaxation, and the couplings in HSE06 and then in the three other methods, in VASP (145 atoms): 13,705 s on 16 vCPUs (AMD EPYC)."]}